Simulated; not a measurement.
{"formula": "LiEuO2", "space_group": "Pnma", "property": "band gap", "method": {"name": "HSE06, without phonons or spin–orbit coupling", "program": "dft", "known_error": "We have no test on trivalent europium, whose empty 4f level may set the gap, and in our tests on three chalcogenides of divalent europium, whose gaps start from 4f levels, HSE06 was 1 to 1.5 eV narrower than the measured gap."}, "notes": ["The least direct gap is taken within one spin.", "HSE06's band edges were sought on its k-mesh, at points where the ground state's bands lie at or near their edges, and where its own levels pointed to a narrower gap. So a place that symmetry doesn't fix is usually taken from those bands, and is only rough.", "HSE06 with spin–orbit coupling isn't set up here for magnets.", "Spin–orbit coupling, which is left out, splits a partly filled f shell, and may change this gap markedly.", "Coordinates of k are in the reciprocal axes of the conventional cell.", "The remaining notes are on the crystal's structure and ground state.", "A real form can lie above another if it is made at high pressure or temperature. DFT can also misrank two forms, as r²SCAN puts rutile above anatase, and hcp Co above bcc.", "r²SCAN puts Eu's filled 4f levels too high, which narrows the gap of a compound of divalent Eu or closes it, and its volume can be 5% too small. It also binds trivalent Eu too weakly, by about 0.6 eV for each Eu atom beyond its usual error, in our test against measurement.", "r²SCAN can choose the wrong magnetic order, or give one to a crystal that really has none."], "caution": "The crystal's structure or ground state is in some doubt; see the notes after the results.", "values": {"band_gap_eV": 3.28, "gap_type": "indirect", "valence_top_at": "Γ", "conduction_bottom_at": "near k = (0, 0.46, 0)", "least_direct_gap_eV": 3.48, "least_direct_gap_at": "Γ", "band_gap_with_spin_orbit_eV": null}, "structure": {"cell": {"a": 11.36, "b": 3.462, "c": 5.342}, "sites": [["Li", "4c", 0.0643, 0.25, 0.097], ["Eu", "4c", 0.3598, 0.25, 0.0466], ["O", "4c", 0.0289, 0.25, 0.7479], ["O", "4c", 0.1996, 0.25, 0.3045]], "relaxed_in": "r²SCAN", "starting_structure": "a calculated one from the Materials Project"}, "ground_state": {"method": "r²SCAN", "program": "dft", "energy_above_hull_meV_per_atom": 15, "band_gap_eV": 0.12, "magnetic_order": "ferromagnetic"}, "notes_on_the_results": {"notes": ["Both edges belong to the majority spin.", "The remaining notes are on the crystal's structure and ground state.", "Another structure of this formula, one built by analogy in space group P2_1/c, lies 8 meV per atom below the crystal.", "Its Eu has a moment of about 6 μB, which marks it as trivalent, or nearly so. The real trivalent ion has no moment in its ground state, since its orbital moment, which is left out here, cancels its spin. r²SCAN also puts its one empty majority-spin 4f level at or just above the Fermi level, which closes any real gap or makes it far too narrow."]}, "run_times": {"this_property": ["HSE06 single point with band energies (16 atoms, 32 k-points, bands at 6 k-points, spin-polarised): 49 s on 16 vCPUs (AMD EPYC)."]}}